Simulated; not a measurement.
{"formula": "YMg14Cu", "space_group": "P-6m2", "property": "optical response and colour of a metal", "method": {"name": "r²SCAN", "program": "dft", "known_error": "In our tests on 21 metals, its reflectance near 633 nm missed the measured one by 4 percentage points in the median, but by 19 to 28 in copper, TiN and AuAl₂, and in an earlier test by 38 in VN."}, "notes": ["The spectrum is that of independent particles, without local fields or spin–orbit coupling. The free electrons' damping isn't calculated, but taken as 0.1 eV. The transitions between bands are smeared by 0.1 eV, and their lifetimes, which would smooth peaks and dips, are left out.", "A reflectance is a flat surface's at normal incidence, and the colour is that of its mirror reflection in daylight. They and ε are means over polarisations. The film is free-standing and has that mean ε, and the sunlight is AM1.5G. The sphere is far smaller than the wavelength, and a value for a range is a mean over photon energy.", "The lowest plasmon is taken as the first energy at which ε₁ rises through zero with an ε₂ under 2, or under 5 if that zero is sharp. The strongest peak of energy loss can lie far higher. Over 8 eV ε₁ often grazes zero, so the plasmon can be many eV wide, and another zero could have counted. Its energy hasn't been tested against measurement."], "caution": "The crystal's structure or ground state is in some doubt; see the notes after the results.", "values": {"unscreened_plasma_energy_of_free_electrons_eV": 4.25, "least_unscreened_plasma_energy_over_polarisations_eV": 2.61, "polarisation_of_plasmon_and_onset": "across c", "lowest_plasmon_eV": 11.07, "interband_onset_eV": null, "reflectance_percent": {"450 nm": 77, "550 nm": 80, "633 nm": 82, "650 nm": 82}, "permittivity_at_633_nm": {"ε1": -23, "ε2": 14}, "interband_ε2": {"0.5 eV": 163, "0.75 eV": 119, "1 eV": 66, "1.25 eV": 40, "1.5 eV": 24, "2 eV": 13, "3 eV": 5.9, "5 eV": 1.3}, "plasmonic_quality_−ε1/ε2_at_633_nm": 1.7, "colour_CIELAB": {"L*": 92, "a*": 0, "b*": 2, "C*": 2}, "sunlight_absorbed_by_an_opaque_piece_percent": 17, "daylight_through_a_10_nm_film_percent": 25, "width_of_hyperbolic_range_eV": 0.0, "absorption_of_a_small_sphere_in_water_um2_per_um3": {"400 to 700 nm": 11, "700 to 1350 nm": 1.8}, "mean_interband_ε2_from_800_to_2500_nm": 76}, "structure": {"cell": {"a": 6.398, "c": 10.146}, "sites": [["Y", "1a", 0, 0, 0], ["Mg", "2h", "1/3", "2/3", 0.2374], ["Mg", "3j", 0.5072, 0.4928, 0], ["Mg", "3k", 0.4959, 0.5041, 0.5], ["Mg", "6n", 0.838, 0.162, 0.2651], ["Cu", "1b", 0, 0, 0.5]], "relaxed_in": "r²SCAN", "starting_structure": "a calculated one from the Alexandria database"}, "ground_state": {"method": "r²SCAN", "program": "dft", "energy_above_hull_meV_per_atom": 75, "magnetic_order": "none"}, "notes_on_the_results": {"notes": ["The free electrons' plasma energy is 4.25 eV (4.9 across c and 2.6 along c). The plasmon is given for light polarised across c, where the crystal conducts best. With the transitions between bands, the lowest plasmon lies at 11.07 eV, where that polarisation's ε₁ rises through zero and ε₂, with the free electrons' part, is 0.17.", "For light polarised across c, the ε₂ of the transitions between bands is already over 1 at 0.3 eV, the lowest energy that is looked at, so no onset is given. A clear window, in which it stays under 1 just above the plasmon, is looked for only where the plasmon lies under 5 eV.", "The absorption of a small sphere of it in water has no strong, clear peak between 0.5 and 5 eV, but rises to 360 μm² per μm³ by 5 eV. The sphere's plasmon needs ε₁ near −3.5 and a small ε₂.", "From 0.3 eV, the lowest energy that is looked at, to 0.64 eV, ε₁ is negative for one polarisation and positive for another. But to count as hyperbolic it has to be larger in size than ε₂ in both, and no such range is 0.05 eV wide. Within that stretch it comes nearest at 0.30 eV, where ε is −164 + 388i across c and 36 + 261i along c.", "The remaining notes are on the crystal's structure and ground state.", "Another structure of this formula, one from the Materials Project in space group Amm2, lies 11 meV per atom below the crystal."]}, "run_times": {"this_property": ["r²SCAN single point with independent-particle optics (16 atoms, 245 k-points, 197 bands, k·p interpolation between the k-points): 3.1 min on 4 vCPUs (Intel Xeon)."]}}